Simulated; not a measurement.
{"formula": "Tl2TiBr2Cl4", "space_group": "C2/m", "property": "electric field gradients and quadrupole couplings", "method": {"name": "r²SCAN+rVV10", "program": "dft", "known_error": "In our tests on 74 crystals, 83 quadrupole couplings of various elements lay typically 10% from the measured ones, and within 25% four times in five, though small ones can be far off."}, "notes": ["The gradients are for atoms at rest. Vzz is the tensor's principal value of largest size. A coupling is the size of eQVzz/h, for the isotope's tabulated quadrupole moment Q (Stone, IAEA, INDC(NDS)-0833, 2021).", "Spin–orbit coupling is left out, which can move the gradients at and beside Tl. In our tests it moved some heavy elements' by next to nothing, and Bi's in Bi₂Se₃ by over half.", "We haven't compared a gradient at Tl with measurement, so the known error doesn't cover it.", "The remaining notes are on the crystal's structure and ground state.", "The gap of a halide in r²SCAN+rVV10 is typically 25 to 35% too narrow, by our tests."], "values": {"sites": {"Tl": {"Vzz_1e21_V_per_m2": 4.16, "asymmetry": 0.02}, "Ti": {"Vzz_1e21_V_per_m2": 2.85, "asymmetry": 0.0, "isotope": "49Ti", "quadrupole_coupling_size_MHz": 17.0, "highest_NQR_line_MHz": 3.65}, "Br": {"Vzz_1e21_V_per_m2": 13.7, "asymmetry": 0.0, "isotope": "79Br", "quadrupole_coupling_size_MHz": 103, "highest_NQR_line_MHz": 51.3}, "Cl": {"Vzz_1e21_V_per_m2": 6.02, "asymmetry": 0.23, "Vzz_axis": "towards a neighbouring Ti", "isotope": "35Cl", "quadrupole_coupling_size_MHz": 11.9, "highest_NQR_line_MHz": 6.0}}}, "structure": {"cell": {"a": 12.292, "b": 6.902, "c": 6.906, "beta": 124.3}, "sites": [["Tl", "4i", 0.2498, 0, 0.7565], ["Ti", "2a", 0, 0, 0], ["Br", "4i", 0.2488, 0, 0.2613], ["Cl", "8j", 0.0054, 0.2387, 0.7669]], "relaxed_in": "r²SCAN+rVV10", "starting_structure": "a calculated one from the Alexandria database"}, "ground_state": {"method": "r²SCAN+rVV10", "program": "dft", "energy_above_hull_meV_per_atom": 2, "magnetic_order": "none"}, "notes_on_the_results": {"notes": ["By Löwdin's projections, Cl's p orbital along the axis of Vzz holds 1.73 electrons, and the two across it 1.83 each on average. These counts move charge from anions to cations, so they compare only between sites with like neighbours, and to about 0.03 electron. In our tests an imbalance of under 0.2 electron followed the gradient poorly."]}, "run_times": {"this_property": ["r²SCAN+rVV10 single point with electric field gradients (9 atoms, 162 k-points): 29 s on 4 vCPUs (Intel Xeon).", "r²SCAN+rVV10 single point (9 atoms, 162 k-points): 31 s on 4 vCPUs (Intel Xeon).", "Together these used 4.0 vCPU-minutes."]}}